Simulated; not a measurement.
{"formula": "URh5Zn2", "space_group": "I4/mmm", "property": "optical response and colour of a metal", "method": {"name": "r²SCAN", "program": "dft", "known_error": "In our tests on 21 metals, its reflectance near 633 nm missed the measured one by 4 percentage points in the median, but by 19 to 28 in copper, TiN and AuAl₂, and in an earlier test by 38 in VN."}, "notes": ["The spectrum is that of independent particles, without local fields or spin–orbit coupling. The free electrons' damping isn't calculated, but taken as 0.1 eV. The transitions between bands are smeared by 0.1 eV, and their lifetimes, which would smooth peaks and dips, are left out.", "A reflectance is a flat surface's at normal incidence, and the colour is that of its mirror reflection in daylight. They and ε are means over polarisations. The film is free-standing and has that mean ε, and the sunlight is AM1.5G. The sphere is far smaller than the wavelength, and a value for a range is a mean over photon energy.", "These are the figures of the magnetic order that is given, and can change much with that order. The plasma energy and colour can be far off if the moments are false. Correlation, which makes the electrons of a narrow f band heavier, is left out, so the real plasma energies are probably lower. r²SCAN misplaces the f levels of uranium, so the transitions from or to them are unreliable.", "The lowest plasmon is taken as the first energy at which ε₁ rises through zero with an ε₂ under 2, or under 5 if that zero is sharp. The strongest peak of energy loss can lie far higher. Over 8 eV ε₁ often grazes zero, so the plasmon can be many eV wide, and another zero could have counted. Its energy hasn't been tested against measurement.", "The remaining notes are on the crystal's structure and ground state.", "DFT can miss strong correlation in the 5f bands of uranium, so the real states at the Fermi level may be quite different.", "The magnetic orders were compared without spin–orbit coupling, which is strong on Rh, and can change which is lowest."], "caution": "The crystal's structure or ground state is in some doubt; see the notes after the results.", "structure": {"cell": {"a": 4.101, "c": 13.885}, "sites": [["U", "2a", 0, 0, 0], ["Rh", "2b", 0, 0, 0.5], ["Rh", "8g", 0, 0.5, 0.1337], ["Zn", "4e", 0, 0, 0.2506]], "relaxed_in": "r²SCAN", "starting_structure": "a calculated one from the Alexandria database"}, "values": {"unscreened_plasma_energy_of_free_electrons_eV": 2.38, "least_unscreened_plasma_energy_over_polarisations_eV": 1.68, "polarisation_of_plasmon_and_onset": "across c", "lowest_plasmon_eV": 13.08, "interband_onset_eV": null, "reflectance_percent": {"450 nm": 61, "550 nm": 60, "633 nm": 59, "650 nm": 59}, "permittivity_at_633_nm": {"ε1": 8.3, "ε2": 35}, "interband_ε2": {"0.5 eV": 62, "0.75 eV": 57, "1 eV": 45, "1.25 eV": 40, "1.5 eV": 39, "2 eV": 35, "3 eV": 26, "5 eV": 10}, "colour_CIELAB": {"L*": 82, "a*": 0, "b*": -1, "C*": 1}, "sunlight_absorbed_by_an_opaque_piece_percent": 39, "daylight_through_a_10_nm_film_percent": 12, "width_of_hyperbolic_range_eV": 0.0, "absorption_of_a_small_sphere_in_water_um2_per_um3": {"400 to 700 nm": 8.3, "700 to 1350 nm": 3.0}, "mean_interband_ε2_from_800_to_2500_nm": 48}, "ground_state": {"method": "r²SCAN", "program": "dft", "energy_above_hull_meV_per_atom": 0, "magnetic_order": "ferrimagnetic", "kind_of_order_is_decided_in_this_method": false}, "notes_on_the_results": {"notes": ["The free electrons' plasma energy is 2.38 eV (2.7 across c and 1.7 along c). The plasmon is given for light polarised across c, where the crystal conducts best. That polarisation's ε₁ first rises through zero at 0.25 eV, but with an ε₂ of 80 that is too damped to count as a plasmon. The lowest zero that is sharp, or has little loss, is the plasmon at 13.08 eV.", "Up to 8 eV, the mean ε₂ of the transitions between bands has a local peak of 63 at 0.6 eV. For light polarised across c, the ε₂ of the transitions between bands is already over 1 at 0.3 eV, the lowest energy that is looked at, so no onset is given. A clear window, in which it stays under 1 just above the plasmon, is looked for only where the plasmon lies under 5 eV.", "The absorption of a small sphere of it in water has no strong, clear peak between 0.5 and 5 eV, but rises to 53 μm² per μm³ by 5 eV. The sphere's plasmon needs ε₁ near −3.5 and a small ε₂.", "From 2.31 eV to 2.72 eV, ε₁ is negative for one polarisation and positive for another. But to count as hyperbolic it has to be larger in size than ε₂ in both, and no such range is 0.05 eV wide. Within that stretch it comes nearest at 2.44 eV, where ε is 2.2 + 29i across c and −3.0 + 38i along c.", "The remaining notes are on the crystal's structure and ground state.", "The magnetic order is undecided, since the lowest states are too close to rank with confidence. DFT often gives a metal weak moments that the real one lacks, so this one's may not be real."]}, "run_times": {"this_property": ["r²SCAN single point with independent-particle optics (8 atoms, 800 k-points, 74 empty bands, k·p interpolation between the k-points, spin-polarised): 81 min on 4 vCPUs (Intel Xeon)."]}}